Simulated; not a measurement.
{"formula": "Y4Pd12Si", "space_group": "Im-3m", "property": "optical response and colour of a metal", "method": {"name": "r²SCAN", "program": "dft", "known_error": "In our tests on 21 metals, its reflectance near 633 nm missed the measured one by 4 percentage points in the median, but by 19 to 28 in copper, TiN and AuAl₂, and in an earlier test by 38 in VN."}, "notes": ["The spectrum is that of independent particles, without local fields or spin–orbit coupling. The free electrons' damping isn't calculated, but taken as 0.1 eV. The transitions between bands are smeared by 0.1 eV, and their lifetimes, which would smooth peaks and dips, are left out.", "A reflectance is a flat surface's at normal incidence, and the colour is that of its mirror reflection in daylight. They and ε are means over polarisations. The film is free-standing and has that mean ε, and the sunlight is AM1.5G. The sphere is far smaller than the wavelength, and a value for a range is a mean over photon energy. The dip is the lowest clear local minimum from 390 to 750 nm, and its place is only rough.", "The lowest plasmon is taken as the first energy at which ε₁ rises through zero with an ε₂ under 2, or under 5 if that zero is sharp. The strongest peak of energy loss can lie far higher. Over 8 eV ε₁ often grazes zero, so the plasmon can be many eV wide, and another zero could have counted. Its energy hasn't been tested against measurement."], "structure": {"cell": {"a": 8.36}, "sites": [["Y", "8c", 0.25, 0.25, 0.25], ["Pd", "12d", 0.25, 0, 0.5], ["Pd", "12e", 0.2781, 0, 0], ["Si", "2a", 0, 0, 0]], "relaxed_in": "r²SCAN", "starting_structure": "a guess, made by putting other elements into another crystal's structure, and relaxing or resizing it with learned potentials"}, "values": {"unscreened_plasma_energy_of_free_electrons_eV": 2.46, "lowest_plasmon_eV": 10.15, "interband_onset_eV": null, "reflectance_percent": {"450 nm": 55, "550 nm": 54, "633 nm": 52, "650 nm": 51}, "permittivity_at_633_nm": {"ε1": 8.1, "ε2": 23}, "dip_in_reflectance": {"wavelength_nm": 690, "reflectance_percent": 50}, "interband_ε2": {"0.5 eV": 30, "0.75 eV": 27, "1 eV": 36, "1.25 eV": 39, "1.5 eV": 22, "2 eV": 24, "3 eV": 14, "5 eV": 7.4}, "colour_CIELAB": {"L*": 78, "a*": -1, "b*": -2, "C*": 2}, "sunlight_absorbed_by_an_opaque_piece_percent": 45, "daylight_through_a_10_nm_film_percent": 18, "absorption_of_a_small_sphere_in_water_um2_per_um3": {"400 to 700 nm": 13, "700 to 1350 nm": 4.6}, "mean_interband_ε2_from_800_to_2500_nm": 31}, "ground_state": {"method": "r²SCAN", "program": "dft", "energy_above_hull_meV_per_atom": 0, "magnetic_order": "none"}, "notes_on_the_results": {"notes": ["The mean ε₁ first rises through zero at 0.51 eV, but with an ε₂ of 33 that is too damped to count as a plasmon. The lowest zero that is sharp, or has little loss, is the plasmon at 10.15 eV.", "Up to 8 eV, the mean ε₂ of the transitions between bands has a local peak of 41 at 1.2 eV. It is already over 1 at 0.3 eV, the lowest energy that is looked at, so no onset is given. A clear window, in which it stays under 1 just above the plasmon, is looked for only where the plasmon lies under 5 eV.", "The absorption of a small sphere of it in water has no strong, clear peak between 0.5 and 5 eV, but rises to 72 μm² per μm³ by 5 eV. The sphere's plasmon needs ε₁ near −3.5 and a small ε₂."]}, "run_times": {"this_property": ["r²SCAN single point with independent-particle optics (17 atoms, 6×6×6 k-mesh, 301 bands, k·p interpolation between the k-points): 3.2 min on 4 vCPUs (Intel Xeon)."]}}